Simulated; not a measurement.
{"formula": "BaYCuTe3", "space_group": "P2_1/m", "property": "effective masses", "method": {"name": "r²SCAN+rVV10 without spin–orbit coupling or phonons, as the bare bands' conductivity masses, averaged over each edge's carriers at 300 K", "program": "The DFT code and BoltzTraP2 26.3.1", "known_error": "In our tests against HSE06 with spin–orbit coupling, r²SCAN's mean masses were 8% off for the electrons of 12 semiconductors and 13% off for the holes of nine, which were mostly too light."}, "notes": ["A carrier's mass is the harmonic mean over directions.", "The distance to the next band is the least at one k-point, among the states within 0.1 eV of the edge.", "Spin–orbit coupling on its heavy atoms can change the masses markedly.", "The remaining notes are on the crystal's structure and ground state.", "r²SCAN+rVV10 puts Cu's and Ag's filled d levels too high, so such a compound's gap is typically 0.6 to 1.1 eV too narrow, and can close."], "values": {"electron_mass_mₑ": 0.45, "electron_masses_by_direction_mₑ": {"along b": 0.25, "at 2° from a": 0.39, "at 2° from the normal to the ab plane": 7.2}, "electron_density_of_states_mass_mₑ": 0.83, "effective_density_of_conduction_states_at_300_K_per_cm3": 1.9e+19, "conduction_bottom_at": "Γ", "distance_to_the_next_conduction_band_eV": 0.44, "hole_mass_mₑ": 0.77, "hole_masses_by_direction_mₑ": {"along b": 0.31, "at 14° from [101]": 1.9, "at 12° from [10−1]": 9.6}, "hole_density_of_states_mass_mₑ": 1.4, "effective_density_of_valence_states_at_300_K_per_cm3": 4e+19, "valence_top_at": "Γ", "distance_to_the_next_valence_band_eV": 0.1}, "structure": {"cell": {"a": 9.343, "b": 4.397, "c": 9.773, "beta": 105.12}, "sites": [["Ba", "2e", 0.1904, 0.25, 0.2472], ["Y", "2e", 0.6745, 0.25, 0.1575], ["Cu", "2e", 0.0754, 0.25, 0.5822], ["Te", "2e", 0.1053, 0.25, 0.864], ["Te", "2e", 0.552, 0.25, 0.8296], ["Te", "2e", 0.7845, 0.25, 0.4757]], "relaxed_in": "r²SCAN+rVV10", "starting_structure": "a calculated one from the Open Quantum Materials Database"}, "ground_state": {"method": "r²SCAN+rVV10", "program": "dft", "energy_above_hull_meV_per_atom": 27, "magnetic_order": "none"}, "notes_on_the_results": {"notes": ["The remaining notes are on the crystal's structure and ground state.", "The crystal lies 27 meV per atom above another structure of this formula, a measured one (COD 1522271) in space group Cmcm."]}, "run_times": {"this_property": ["r²SCAN+rVV10 single point with band energies, 6 runs (12 atoms, 60 k-points): from 10 s (bands at 46 k-points) to 28 s (bands at 320 k-points) on 16 vCPUs (AMD EPYC), summing to 2.1 min.", "BoltzTraP2, band interpolation and Boltzmann transport (12 atoms, 3 bands, 668 irreducible k-points): 17 s on 4 vCPUs (AMD EPYC).", "Together these used 35 vCPU-minutes."]}}